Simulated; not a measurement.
{"formula": "ZnS", "space_group": "P6_3mc", "property": "lattice thermal conductivity", "of": {"temperature_K": 300}, "method": {"name": "the phonons' Boltzmann equation with three-phonon, four-phonon and isotope scattering, and wave-like tunnelling between branches, on forces from r²SCAN", "program": "The DFT code, phono3py 4.13 and FourPhonon 1.3, with our own scripts for the force constants", "known_error": "Our test against measurement left out runs that failed such a check."}, "notes": ["An element's sites are numbered in the order in which the structure lists them.", "Wavevectors q are in the reciprocal axes of the conventional cell.", "The remaining notes are on the crystal's structure and ground state.", "The gap in r²SCAN is typically 20 to 30% too narrow, by our tests."], "caution": "Some of these results are doubtful; see the notes after them.", "values": {"conductivity_W_per_m_K": null}, "structure": {"cell": {"a": 3.811, "c": 62.244}, "sites": [["Zn", "2a", 0, 0, 0], ["Zn", "2a", 0, 0, 0.15], ["Zn", "2a", 0, 0, 0.2999], ["Zn", "2b", "1/3", "2/3", 0.05], ["Zn", "2b", "1/3", "2/3", 0.1999], ["Zn", "2b", "1/3", "2/3", 0.3499], ["Zn", "2b", "1/3", "2/3", 0.45], ["Zn", "2b", "1/3", "2/3", 0.6], ["Zn", "2b", "1/3", "2/3", 0.7499], ["Zn", "2b", "1/3", "2/3", 0.9], ["S", "2a", 0, 0, 0.0375], ["S", "2a", 0, 0, 0.1874], ["S", "2a", 0, 0, 0.3374], ["S", "2b", "1/3", "2/3", 0.0875], ["S", "2b", "1/3", "2/3", 0.2374], ["S", "2b", "1/3", "2/3", 0.3874], ["S", "2b", "1/3", "2/3", 0.4875], ["S", "2b", "1/3", "2/3", 0.6375], ["S", "2b", "1/3", "2/3", 0.7874], ["S", "2b", "1/3", "2/3", 0.9375]], "relaxed_in": "r²SCAN", "starting_structure": "a calculated one from the Materials Project"}, "ground_state": {"method": "r²SCAN", "program": "dft", "energy_above_hull_meV_per_atom": 0, "magnetic_order": "none"}, "notes_on_the_results": {"notes": ["The conductivity isn't settled, since the mesh of phonons is too coarse for it.", "The solution itself came to 25.5 W/(m K), as a mean over directions. That and the figures below may be far off, and count as no values. The force constants were fitted to the forces in 36 randomly displaced supercells, with Born charges found by perturbation theory with r²SCAN.", "By direction, the solution came to 22.9 W/(m K) in the plane of a and b, and 30.7 along c. These values by direction aren't settled, since the mesh of phonons is too coarse for them.", "The heat capacity is 1.91 MJ/(m³ K). In displacements as large as classical thermal motion's, the cubic forces are 20% of the harmonic ones. The strongest bonds set that figure, which says little of a loosely held atom. Over all the modes, most of which carry little heat, the phonons' widths are on average 1.8% of their frequencies. Four-phonon collisions make 18% of the scattering of those that carry the heat.", "Half of the heat is carried by phonons below 53 cm⁻¹, and nine tenths below 115, in a spectrum that reaches 342 and whose widest gap runs from 208 to 272. Half is carried by free paths of over 230 nm, in modes that hold 1.2% of the heat capacity. Half is carried by phonons that are faster than 2.5 km/s, and half by those that live longer than 110 ps. These medians follow whichever modes still carry the heat, so more scattering can raise them.", "By frequency, in steps of 20 cm⁻¹ from zero, the shares of the heat are 11, 24, 21, 22, 11, 2 and 5%, with 5% above 140. By branch, counted from the lowest at each wavevector, the first 6 carry 9, 9, 6, 6, 4 and 4%, and the other 114 together 63%.", "These are the 8 modes with the largest shares of the heat on this mesh of 147 wavevectors, each with its number of equivalent wavevectors, its frequency, speed and lifetime, and their joint share: branch 8 at q = (0, 0, 1/3), ×2, 21 cm⁻¹, 5.9 km/s, 480 ps, 5.3%; branch 1 at q = (1/7, 0, 1/3), ×12, 37 cm⁻¹, 2.3 km/s, 140 ps, 4.8%; branch 2 at q = (1/7, 0, 1/3), ×12, 39 cm⁻¹, 2.2 km/s, 140 ps, 4.4%; branch 27 at q = (1/7, 0, 1/3), ×12, 79 cm⁻¹, 3.9 km/s, 36 ps, 3.6%; branch 27 at q = (1/7, 0, 0), ×6, 79 cm⁻¹, 4.8 km/s, 39 ps, 3.0%; branch 4 at q = (0, 0, 1/3), ×2, 10 cm⁻¹, 2.7 km/s, 1,100 ps, 2.6%; branch 3 at q = (0, 0, 1/3), ×2, 10 cm⁻¹, 2.7 km/s, 1,100 ps, 2.6%; branch 2 at q = (1/7, 0, 0), ×6, 39 cm⁻¹, 2.2 km/s, 150 ps, 2.3%. The modes nearest Γ also stand for the longer waves that the mesh misses, so their shares, and those of the lowest frequencies, depend on the mesh. The four-phonon rates are sampled at random, so the lifetime and share of a mode that is scattered mostly that way can be far off.", "It would be 24% higher without four-phonon scattering, 11% higher with one isotope of each element, and the same by relaxation times, which treat every collision as resisting the flow. Tunnelling between modes gives 3% of it, or 0.67 W/(m K), which is left out of the shares of the heat above. Our own correction for the longest sound waves, which phono3py's mesh samples poorly, has taken 12% off the conductivity. In grains of 100 nm, whose walls scatter every phonon, it is 8.91 W/(m K), or 35% as much. Of the heat in those grains, tunnelling aside, half is carried below 79 cm⁻¹ and nine tenths below 141, and the lowest three branches carry 13%. Tunnelling isn't calculated again for the mean values without four-phonon scattering, with one isotope of each element and in grains, but is held at 0.67 W/(m K).", "By the fitted force constants, the lowest optical mode at Γ is 14 cm⁻¹, moving the atoms mostly perpendicular to c, with 67% of its kinetic energy on Zn (13% on Zn2 and 13% on Zn5) and 33% on S; and the lowest mode of the waves that double the cell, at A, is 7 cm⁻¹, moving the atoms mostly perpendicular to c, with 67% of its kinetic energy on Zn and 33% on S. Under 40 cm⁻¹ the fit can be off by tens of cm⁻¹, and can hide a weak instability.", "In its harmonic spectrum, by frozen waves, a mode at Γ or on the zone's boundary is too soft, beside the calculation's noise, to be sure of its frequency or that it's real."]}, "run_times": {"this_property": ["Drawing of randomly displaced supercells: 4 s on 4 vCPUs (Intel Xeon).", "r²SCAN single point, 40 runs: from 40 s (120 atoms, 9 k-points) to 5.4 min (200 atoms, 12 k-points) on 16 vCPUs (AMD EPYC), summing to 63 min.", "r²SCAN DFPT permittivity and Born charges with their ground state (40 atoms, 49 k-points, further k-points of its own for the field's response): 3.4 min on 16 vCPUs (AMD EPYC).", "phono3py and FourPhonon, phonon Boltzmann transport with three-phonon scattering and randomly sampled four-phonon processes, after a fit of force constants to given forces (40 atoms, 147 three-phonon q-points): 17 min on 16 vCPUs (AMD EPYC).", "Together these used 22 vCPU-hours."]}}